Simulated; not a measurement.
{"formula": "Zr2Pd", "space_group": "I4/mcm", "property": "relaxed structure and formation energy", "method": {"name": "r²SCAN", "program": "dft", "known_error": "On alloys and other crystals with few anions or none in our tests, it missed measured formation enthalpies by 0.05 eV per atom and volumes by 1.5% on average. Its competing phases and elements may have used any of our builds. Put on one zero, their energies agreed within 0.13 meV per atom in nine of ten, but about one magnetic run in fifty ended in another state."}, "notes": ["A learned potential took the relaxation's first steps, and DFT finished it. No distortion of lower symmetry was looked for, except any that an order of spins or orbitals brings, so the crystal may be unstable against one.", "The hull is built from a list of measured and predicted phases of these elements, in the same method. Most of those were relaxed by a learned potential and then loosely by DFT, which in a few left the potential's cell as it was.", "In our tests the cohesive energies of 22 transition metals missed by 0.4 eV per atom on average, and a compound carries its elements' errors in proportion.", "The states at the Fermi level are averaged over about 0.1 eV.", "The formation energy is relative to ω-Zr (lower in r²SCAN than its usual form) and fcc Pd (ferromagnetic in r²SCAN, unlike the real metal; the moments lower that metal by about 10 meV per Pd atom)."], "caution": "Some of these results are doubtful; see the notes after them.", "values": {"formation_energy_eV_per_atom": -0.475, "energy_above_hull_meV_per_atom": 15, "cohesive_energy_eV_per_atom": 5.64, "band_gap_eV": 0.0, "states_at_fermi_level_per_eV_per_atom": 1.03, "unenhanced_sommerfeld_coefficient_mJ_per_K2_per_mol_of_atoms": 2.44, "density_g_per_cm3": 7.93, "volume_Å3_per_atom": 20.16, "magnetic_order": "none", "dimensions_of_bonding": 3, "is_polar": false, "nearest_neighbours_Å": {"Pd–Pd": 2.71, "Zr–Pd": 2.86}, "neighbours": {"Zr": "4 Pd at 2.86 Å and 11 Zr at 2.99 to 3.56 Å", "Pd": "2 Pd at 2.71 Å and 8 Zr at 2.86 Å"}, "lowest_mixture_of_other_formulas": [{"formula": "Zr3Pd", "space_group": "Cmcm", "share_of_atoms": 0.667, "formation_energy_eV_per_atom": -0.343, "structure_is_from": "Alexandria"}, {"formula": "ZrPd", "space_group": "Cmcm", "share_of_atoms": 0.333, "formation_energy_eV_per_atom": -0.68, "structure_is_from": "the Materials Project"}], "energy_above_that_mixture_meV_per_atom": -20}, "measured": ["Measured on Zr2Pd (amorphous): density 7.84 g/cm³ (melt-spun metallic glass, nominal composition).", "Measured on Zr2Pd (amorphous): density 7.85 g/cm³ (melt-spun metallic glass, nominal composition).", "Measured on Zr2Pd (I4/mmm): volume 19.87 Å³/atom (diffraction)."], "structure": {"cell": {"a": 6.686, "c": 5.411}, "sites": [["Zr", "8h", 0.1581, 0.6581, 0], ["Pd", "4a", 0, 0, 0.25]], "relaxed_in": "r²SCAN", "before_relaxation": {"source": "a guess, made by putting other elements into another crystal's structure, and relaxing or resizing it with learned potentials", "space_group": "I4/mcm", "cell": {"a": 6.706, "c": 5.415}, "sites": [["Zr", "8h", 0.1584, 0.6584, 0], ["Pd", "4a", 0, 0, 0.25]]}}, "notes_on_the_results": {"notes": ["In a separate calculation of its elastic constants at 0 K, a strain lowered the structure's energy, so it came out mechanically unstable. These values are for it undistorted.", "The crystal lies 15 meV per atom above another structure of this formula, a measured one (COD 1522408) in space group I4/mmm. That structure has a formation energy of −0.490 eV per atom and 20.0 Å³ per atom, and is listed with 3 atoms in its primitive cell. On its own mesh of k-points, that structure's gap is zero in r²SCAN.", "The relaxed crystal is itself among the listed phases, one built by analogy with a form of Zr₂Ni.", "No lower state came from starting with parallel or opposed spins."]}, "run_times": {"relaxation_and_ground_state": ["The learned potential PET-MAD, first guess at the structure, which DFT may not use (6 atoms): 9 s on 4 vCPUs (AMD EPYC).", "r²SCAN single point, 16 runs: from 7 s (6 atoms, 256 k-points, light settings) to 29 s (12 atoms, 128 k-points, spin-polarised, light settings) on 4 vCPUs (AMD EPYC), summing to 5.2 min.", "r²SCAN relaxation (6 atoms, 7×7×7 k-mesh, 5 steps): 11 s on 4 vCPUs (AMD EPYC).", "r²SCAN single point with band energies (6 atoms, 360 k-points, bands at 163 k-points): 22 s on 4 vCPUs (AMD EPYC).", "Together these used 24 vCPU-minutes."]}}